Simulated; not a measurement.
{"formula": "YZrRhIr", "space_group": "P4mm", "property": "Bader charges", "method": {"name": "r²SCAN, with Bader's analysis of the density", "program": "our DFT code", "known_error": "In our tests on over 100 crystals, our DFT code's and VASP's mean charges of an element differed by 0.01 e in the median, and by about 0.3 e at most, in perchlorates, where our DFT code's match a calculation with all the electrons."}, "notes": ["A Bader charge is not an oxidation state: in a salt it's usually smaller, and in an alloy it also counts how the atoms share the space.", "Our own script averages the atoms' charges, and gives any maximum of the density on a bond between two like atoms of a non-metal or metalloid to those atoms.", "Electrons between the atoms, as in an electride, count as an atom's unless the density has a maximum there.", "The values leave out spin–orbit coupling."], "structure": {"cell": {"a": 3.289, "c": 7.012}, "sites": [["Y", "1a", 0, 0, 0], ["Zr", "1a", 0, 0, 0.4982], ["Rh", "1b", 0.5, 0.5, 0.7208], ["Ir", "1b", 0.5, 0.5, 0.2744]], "relaxed_in": "r²SCAN", "starting_structure": "a calculated one from the Alexandria database"}, "values": {"mean_charges_e": {"Y": 1.64, "Zr": 1.72, "Rh": -1.56, "Ir": -1.8}, "mean_basin_volumes_Å3": {"Y": 14.5, "Zr": 12.7, "Rh": 23.6, "Ir": 25.1}}, "ground_state": {"method": "r²SCAN", "program": "our DFT code", "energy_above_hull_meV_per_atom": 47, "magnetic_order": "none"}, "run_times": {"this_property": ["Our DFT code, r²SCAN single point with Bader charges (4 atoms, 2,700 k-points): 28 s on 4 vCPUs (AMD EPYC)."]}}